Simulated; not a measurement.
{"formula": "Hf5Mn4Al", "space_group": "P4/mmm", "property": "orbital make-up of the electronic states", "method": {"name": "r²SCAN, with Löwdin's projections of the states", "program": "our DFT code", "known_error": "In our tests on 61 crystals, our DFT code and VASP agreed within 0.05 eV on a centre and 1 point on a share nine times in ten, but another choice of orbitals often changes a share by 10 to 60% of itself, and typically moves a centre by 0.1 eV, or by 0.3 for an early metal's d and 0.7 for a metal's p."}, "notes": ["Our DFT code projects the states on free atoms' orbitals, made orthogonal by Löwdin's method, and our own script averages over energy, so counts and shares are approximate.", "A shell's centre is the mean energy of the middle 80% of its filled states, over all its element's atoms, and its marks are the means around their 10% and 90% points. Its count includes its share of the bonds, so a formally empty shell has one too.", "Energies are from the Fermi level, and states are counted down to −12 eV, or −17 for Hf 5d and Al 3p. A shell may have gaps between its marks, so its centre is a mean and needn't be a level. Weight in a distant band can pull a mark far out, and the centre too.", "Densities of states are of both spins, and are converged to about 5%, except beside narrow peaks and in dips. Those at the Fermi level are averaged over about 0.1 eV, so beside a steep edge they take in its tail.", "The rest of the states lies in shells that aren't named, such as most elements' outer s, or in no orbital, as between the atoms. Most metals' empty p shells aren't projected on, so their neighbours' counts and shares take in part of that weight.", "These states are calculated without spin–orbit coupling, which would split Hf 5d.", "The remaining notes are on the crystal's structure and ground state.", "r²SCAN can give a metal moments that are too large, or that the real one lacks, and can choose the wrong order.", "r²SCAN's large moments on Mn made several metals' volumes over 5% too large in our tests."], "caution": "The crystal's structure or ground state is in some doubt; see the notes after the results.", "structure": {"cell": {"a": 3.214, "c": 16.349}, "sites": [["Hf", "1a", 0, 0, 0], ["Hf", "2g", 0, 0, 0.2068], ["Hf", "2g", 0, 0, 0.3909], ["Mn", "2h", 0.5, 0.5, 0.1013], ["Mn", "2h", 0.5, 0.5, 0.3014], ["Al", "1d", 0.5, 0.5, 0.5]], "relaxed_in": "r²SCAN", "starting_structure": "a calculated one from the Alexandria database"}, "values": {"filled_shells": {"Hf 5d": {"electrons_per_atom": 3.2, "centre_eV": -2.16, "lower_mark_eV": -4.1, "upper_mark_eV": -0.6}, "Mn 3d": {"electrons_per_atom": 5.9, "centre_eV": -1.82, "lower_mark_eV": -3.3, "upper_mark_eV": -0.5}, "Al 3p": {"electrons_per_atom": 2.4, "centre_eV": -2.91, "lower_mark_eV": -6.3, "upper_mark_eV": -0.8}}, "states_at_the_fermi_level_per_eV_per_atom": 0.68, "mean_states_per_eV_per_atom_in_ranges_from_the_fermi_level": {"−1.5 to 0 eV": 1.2, "−0.3 to 0 eV": 0.76, "0 to 0.3 eV": 0.62, "0 to 1.5 eV": 0.83}, "shares_at_the_fermi_level_percent": {"Mn 3d": 44, "Hf 5d": 39, "Al 3p": 2, "the rest": 15}, "states_at_the_fermi_level_per_eV_per_atom_of_its_element": {"Hf 5d": 0.53, "Mn 3d": 0.75, "Al 3p": 0.12}}, "ground_state": {"method": "r²SCAN", "program": "our DFT code", "energy_above_hull_meV_per_atom": 117, "magnetic_order": "antiferromagnetic"}, "notes_on_the_results": {"notes": ["Within 1.5 eV of the Fermi level the density of states, per eV and atom and averaged over about 0.1 eV, is highest (1.88) at −1.25 eV. It stays above half of that from −1.83 to −0.53 eV, which reaches beyond those 1.5 eV. Within 1.5 eV of the Fermi level it is lowest (0.47) at +0.30 eV.", "The remaining notes are on the crystal's structure and ground state.", "Against the structure on which the magnetic orders were first compared, the lowest one's relaxation strains the crystal by up to 2.0% and shifts atoms by up to 0.09 Å."]}, "run_times": {"this_property": ["Our DFT code, r²SCAN single point with density of states (10 atoms, 363 k-points, 1,600-point k-mesh for the density of states, spin-polarised): 79 s on 16 vCPUs (AMD EPYC)."]}}